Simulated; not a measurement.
{"formula": "Cs2Na2P2S6", "space_group": "C2/m", "property": "relaxed structure and formation energy", "method": {"name": "r²SCAN+rVV10", "program": "dft"}, "notes": ["A learned potential took the relaxation's first steps, and DFT finished it. No distortion of lower symmetry was looked for, except any that an order of spins or orbitals brings, so the crystal may be unstable against one.", "The hull is built from a list of measured and predicted phases of these elements, in the same method. Most of those were relaxed by a learned potential and then loosely by DFT, which in a few left the potential's cell as it was.", "A label such as S1 counts that element's sites, in the structure's order.", "The formation energy is relative to bcc Cs, bcc Na, black P (measured enthalpies usually start from red P or else from white P, which lies higher) and orthorhombic S₈.", "Our list of phases has no other structure of this formula, so none was compared.", "The gap in r²SCAN+rVV10 is typically 20 to 30% too narrow, by our tests."], "values": {"formation_energy_eV_per_atom": -1.021, "energy_above_hull_meV_per_atom": 64, "cohesive_energy_eV_per_atom": 3.47, "band_gap_eV": 2.69, "gap_is_direct": false, "least_direct_gap_eV": 2.72, "density_g_per_cm3": 2.62, "volume_Å3_per_atom": 29.89, "magnetic_order": "none", "dimensions_of_bonding": 3, "is_polar": false, "nearest_neighbours_Å": {"P–S": 2.03, "Na–S": 2.73, "Cs–S": 3.49}, "neighbours": {"Cs": "9 S at 3.49 to 3.83 Å", "Na": "4 S (2 at 2.73 and 2 at 2.84 Å) [NaS₄, with angles of 74, 110, 114 and 174°]", "P": "3 S (2 at 2.03 and 1 at 2.04 Å) and 1 P at 2.28 Å", "S1": "1 P at 2.04 Å, 2 Na at 2.84 Å and 3 Cs (1 at 3.64 and 2 at 3.82 Å)", "S2": "1 P at 2.03 Å, 1 Na at 2.73 Å and 3 Cs (1 at 3.49, 1 at 3.58 and 1 at 3.83 Å)"}, "shortest_distances_of_other_pairs_Å": {"Na–Na": 3.1, "Cs–Na": 3.94, "Cs–P": 4.05}, "lowest_mixture_of_other_formulas": [{"formula": "Cs4P2S6", "space_group": "P2_1/c", "share_of_atoms": 0.5, "formation_energy_eV_per_atom": -1.159, "structure_is_by_analogy": true}, {"formula": "Na4P2S6", "space_group": "C2/m", "share_of_atoms": 0.5, "formation_energy_eV_per_atom": -1.01, "structure_is_from": "the Materials Project"}], "energy_above_that_mixture_meV_per_atom": 64}, "structure": {"cell": {"a": 12.521, "b": 7.409, "c": 7.813, "beta": 98.24}, "sites": [["Cs", "4i", 0.16, 0, 0.3733], ["Na", "4g", 0, 0.2911, 0], ["P", "4i", 0.4815, 0, 0.353], ["S", "4i", 0.3747, 0, 0.7411], ["S", "8j", 0.1024, 0.2704, 0.7145]], "relaxed_in": "r²SCAN+rVV10", "before_relaxation": {"source": "a calculated one from the Alexandria database", "space_group": "C2/m", "cell": {"a": 12.933, "b": 7.72, "c": 7.96, "beta": 95.66}, "sites": [["Cs", "4i", 0.1653, 0, 0.383], ["Na", "4g", 0, 0.2981, 0], ["P", "4i", 0.4832, 0, 0.355], ["S", "4i", 0.3778, 0, 0.7475], ["S", "8j", 0.0981, 0.2789, 0.7075]]}}, "notes_on_the_results": {"notes": ["Through its 4 S, Na shares edges with 1 Na and 2 P. Through its 3 S, P shares edges with 2 Na. That count leaves out Cs.", "No moments survive from a start with parallel spins.", "The band gap is indirect, from Γ to the zone-boundary point k = (0, 0, 0.5). The least direct gap lies at the zone-boundary point k = (0, 0, 0.5). Here k is in the reciprocal axes of the conventional cell."], "on_the_method": {"known_error": "On compounds with a large volume per atom in our tests, it missed measured formation enthalpies by 0.06 eV per atom and volumes by 1.7% on average. Its competing phases and elements may have used any of our builds. Put on one zero, their energies agreed within 0.13 meV per atom in nine of ten, but about one magnetic run in fifty ended in another state."}}, "run_times": {"relaxation_and_ground_state": ["The learned potential PET-MAD, first guess at the structure, which DFT may not use (12 atoms): 12 s on 4 vCPUs (AMD EPYC).", "r²SCAN+rVV10 single point (12 atoms, 3×3×3 k-mesh, spin-polarised): 16 s on 4 vCPUs (Intel Xeon).", "r²SCAN+rVV10 single point (12 atoms, 5×5×5 k-mesh): 12 s on 16 vCPUs (Intel Xeon).", "r²SCAN+rVV10 relaxation (12 atoms, 3×3×3 k-mesh, 7 steps): 9 s on 16 vCPUs (AMD EPYC).", "r²SCAN+rVV10 single point with band energies, 2 runs (12 atoms, 30 k-points): 6 s (bands at 75 k-points) and 6 s (bands at 40 k-points) on 16 vCPUs (AMD EPYC).", "Together these used 11 vCPU-minutes."]}}